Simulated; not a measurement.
{"formula": "Tb2CuGe4O12", "space_group": "P-1", "property": "lattice thermal conductivity", "of": {"temperature_K": 300}, "method": {"name": "the phonons' Boltzmann equation with three-phonon, four-phonon and isotope scattering but none by spins, and wave-like tunnelling between branches, on forces from r²SCAN", "program": "Our DFT code, phono3py 4.13 and FourPhonon 1.3, with our own scripts for the force constants", "known_error": "In our test of r²SCAN near 300 K on 44 crystals that are bonded in three dimensions, it lay typically 13% above single crystals' measured values and 50% above polycrystals', and one in ten was off by a factor of 2. None of those was a metal or a magnet, or held hydrogen."}, "notes": ["The conductivity is a mean over directions, for the perfect lattice as it is at 0 K, whether or not that survives to this temperature.", "The force constants were fitted to the forces in 70 randomly displaced supercells, with Born charges found by perturbation theory in our DFT code with PBEsol+U, on the crystal as relaxed in that, with a U of 7 eV on Cu.", "The forces are those of the antiferromagnetic state that was calculated, at 0 K. Heat that the spins carry is left out, and so is their scattering of phonons. That scattering would lower the lattice's part, above all where the spins are disordered. In our test at 300 K, MnF₂, MnO and MnTe, and NiO and Fe₂O₃ with a U, came out at 0.7 to 1.4 times their measured conductivities, but Cr₂O₃ at 3.4 times.", "The strongest bonds set the cubic forces' share, which says little of a loosely held atom.", "The carriers' medians are weighted by the heat that each mode carries, and that of the free path needn't be the product of the other two. These medians follow whichever modes still carry the heat, so more scattering can raise them.", "Branches are counted from the lowest at each wavevector.", "The phonons' mesh has 315 wavevectors, and a listed mode's share of the heat is that of all its equivalent wavevectors together. The modes nearest Γ also stand for the longer waves that the mesh misses, so their shares, and those of the lowest frequencies, depend on the mesh.", "Tunnelling between branches is in the conductivity, and is left out of the shares of the heat and of the medians.", "The 4f levels of Tb, which scatter phonons and hold heat in a real crystal, are left out.", "An element's sites are numbered in the order in which the structure lists them.", "The heat capacity and the diffusivity too are the vibrations' alone.", "Wavevectors q are in the reciprocal axes of the conventional cell.", "Our tests of these vibrations against measurement had no crystal with a partly filled 4f shell in the core.", "The remaining notes are on the crystal's structure and ground state.", "Tb is calculated as trivalent, with its 4f electrons held in the core, so their moment and levels are left out. Its PAW file is pslibrary's, regenerated with an added f projector that was set by agreement with VASP.", "Tb's filled 4f level can really lie above the anions' bands, and narrow the gap greatly.", "r²SCAN can choose the wrong magnetic order, or give one to a crystal that really has none."], "caution": "The crystal's structure or ground state is in some doubt; see the notes after the results.", "values": {"conductivity_W_per_m_K": 4.1, "conductivity_by_axis_W_per_m_K": {"a": 3.8, "b": 4.1, "c": 3.8}, "principal_conductivities_W_per_m_K": [3.3, 4.2, 4.6], "isotopically_pure_conductivity_W_per_m_K": 4.1, "conductivity_in_100_nm_grains_W_per_m_K": 2.9, "conductivity_by_axis_within_one_100_nm_grain_W_per_m_K": {"a": 2.8, "b": 2.9, "c": 2.8}, "frequency_below_which_heat_is_carried_in_100_nm_grains_cm-1": {"50%": 64, "90%": 233}, "percent_of_heat_by_the_lowest_three_branches_in_100_nm_grains": 64, "lattice_thermal_diffusivity_mm2_per_s": 1.8, "isochoric_heat_capacity_MJ_per_m3_K": 2.31, "heat_carriers": {"median_free_path_nm": 34, "median_speed_km_per_s": 2.6, "median_lifetime_ps": 11, "percent_of_heat_capacity_that_carries_half_the_heat": 0.74}, "frequency_below_which_heat_is_carried_cm-1": {"50%": 50, "90%": 176}, "percent_of_heat_by_frequency_cm-1": {"0 to 50": 50, "50 to 100": 29, "100 to 150": 8, "150 to 200": 4, "200 to 250": 2, "250 to 300": 2, "over 300": 3}, "percent_of_heat_by_branch": {"1": 26, "2": 30, "3": 19, "4": 2, "5": 2, "6": 2, "7 to 57": 19}, "modes_that_carry_the_most_heat": [{"branch": 3, "at": "q = (0, 1/7, 0)", "equivalent_wavevectors": 2, "frequency_cm-1": 44, "speed_km_per_s": 5.9, "lifetime_ps": 27, "percent_of_heat": 4.2}, {"branch": 3, "at": "q = (1/9, 0, 0)", "equivalent_wavevectors": 2, "frequency_cm-1": 39, "speed_km_per_s": 5.0, "lifetime_ps": 26, "percent_of_heat": 3.2}, {"branch": 2, "at": "q = (0, 0, 1/5)", "equivalent_wavevectors": 2, "frequency_cm-1": 30, "speed_km_per_s": 3.1, "lifetime_ps": 54, "percent_of_heat": 3.0}, {"branch": 2, "at": "q = (1/9, 0, 0)", "equivalent_wavevectors": 2, "frequency_cm-1": 25, "speed_km_per_s": 3.2, "lifetime_ps": 49, "percent_of_heat": 2.6}, {"branch": 2, "at": "q = (0, 1/7, 0)", "equivalent_wavevectors": 2, "frequency_cm-1": 25, "speed_km_per_s": 3.4, "lifetime_ps": 46, "percent_of_heat": 2.3}, {"branch": 1, "at": "q = (0, 1/7, 0)", "equivalent_wavevectors": 2, "frequency_cm-1": 17, "speed_km_per_s": 2.2, "lifetime_ps": 95, "percent_of_heat": 2.1}, {"branch": 2, "at": "q = (0, 1/7, 1/5)", "equivalent_wavevectors": 2, "frequency_cm-1": 30, "speed_km_per_s": 3.3, "lifetime_ps": 32, "percent_of_heat": 1.9}, {"branch": 1, "at": "q = (1/9, 1/7, 0)", "equivalent_wavevectors": 2, "frequency_cm-1": 25, "speed_km_per_s": 2.6, "lifetime_ps": 58, "percent_of_heat": 1.8}], "heat_capacity_weighted_anharmonic_linewidth_percent_of_frequency": 2.0, "cubic_forces_at_classical_thermal_displacements_percent_of_harmonic": 15, "four_phonon_percent_of_heat_carrying_phonons_scattering": 14, "tunnelling_percent_of_conductivity": 9}, "structure": {"cell": {"a": 4.919, "b": 7.232, "c": 7.943, "alpha": 66.4, "beta": 87.1, "gamma": 77.28}, "sites": [["Tb", "2i", 0.0481, 0.7685, 0.4533], ["Cu", "1a", 0, 0, 0], ["Ge", "2i", 0.4208, 0.3829, 0.7961], ["Ge", "2i", 0.4608, 0.1677, 0.2218], ["O", "2i", 0.2192, 0.4214, 0.608], ["O", "2i", 0.2293, 0.0653, 0.3875], ["O", "2i", 0.2474, 1.0058, 0.7985], ["O", "2i", 0.2522, 0.7736, 0.1905], ["O", "2i", 0.2659, 0.3053, 0.0103], ["O", "2i", 0.4157, 0.6546, 0.7148]], "relaxed_in": "r²SCAN", "starting_structure": "a measured one from the Crystallography Open Database"}, "ground_state": {"method": "r²SCAN", "program": "our DFT code", "energy_above_hull_meV_per_atom": 21, "magnetic_order_without_4f_moments": "antiferromagnetic", "kind_of_order_is_decided_in_this_method": false}, "notes_on_the_results": {"notes": ["The direction of the lowest principal value lies 45° from a.", "The conductivity would be 18% higher without four-phonon scattering, and unchanged in the relaxation-time approximation.", "Our own correction for the longest sound waves, which phono3py's mesh samples poorly, gives 15% of the conductivity.", "The grains' walls are taken to scatter every phonon. The conductivity in grains includes 0.37 W/(m K) of tunnelling, which was calculated again with the walls' scattering added to the modes' widths. The values by axis within one grain include tunnelling.", "Tunnelling isn't calculated again for the mean values without four-phonon scattering and with one isotope of each element, but is held at 0.37 W/(m K).", "By the fitted force constants, the lowest optical mode at Γ is 75 cm⁻¹, with 45% of its kinetic energy on Tb, 33% on Ge (21% on Ge1 and 12% on Ge2) and 22% on O; and the lowest mode of the waves that double the cell, at q = (0, 1/2, 0), is 41 cm⁻¹, with 43% of its kinetic energy on Tb, 27% on Ge (15% on Ge2 and 13% on Ge1) and 19% on O. A mode can be low because its atoms are heavy, so these shares needn't show which atom is held most loosely.", "A separate calculation of its harmonic spectrum, by frozen waves, found no imaginary mode at its own wavevectors.", "The remaining notes are on the crystal's structure and ground state.", "The magnetic order is undecided, since the lowest states are too close to rank with confidence.", "The gap depends on the order: in r²SCAN and on the same k-points, another state, with a net moment of 1.0 μB per formula unit, has a gap that is 0.10 eV narrower.", "Without a U, the gap in r²SCAN of a compound with moments on an open d shell can be several times too narrow."]}, "run_times": {"this_property": ["Drawing of randomly displaced supercells: 5 s on 4 vCPUs (AMD EPYC).", "Our DFT code, r²SCAN single point, 74 runs (spin-polarised): from 15 s (114 atoms, 2 k-points) to 2.9 min (190 atoms, 6 k-points) on 16 vCPUs (AMD EPYC), summing to 66 min.", "Our DFT code, PBEsol+U single point, 3 runs (38 atoms, spin-polarised): from 26 s (24 k-points) to 89 s (80 k-points) on 16 vCPUs (AMD EPYC), summing to 2.5 min.", "Our DFT code, PBEsol+U search for the lowest filling of the orbitals (38 atoms, 8 k-points, spin-polarised, light settings): 52 s on 4 vCPUs (AMD EPYC).", "Our DFT code, PBEsol+U relaxation (38 atoms, 24 k-points, spin-polarised, 8 steps): 2.3 min on 16 vCPUs (AMD EPYC).", "Our DFT code, PBEsol+U single point with band energies, 3 runs (38 atoms, 80 k-points, spin-polarised): from 84 s (bands at 15 k-points) to 2.1 min (bands at 106 k-points) on 16 vCPUs (AMD EPYC), summing to 5.2 min.", "Our DFT code, PBEsol+U DFPT permittivity and Born charges with their ground state (38 atoms, 40 k-points, 48-point k-mesh for the field's response in a reduced basis, spin-polarised): 11 min on 32 vCPUs (AMD EPYC).", "phono3py and FourPhonon, phonon Boltzmann transport with three-phonon scattering and randomly sampled four-phonon processes, after a fit of force constants to given forces (19 atoms, 315 three-phonon q-points): 14 min on 16 vCPUs (AMD EPYC).", "Together these used 30 vCPU-hours."]}}